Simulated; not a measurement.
{"formula": "C6H5IO", "space_group": "P2_1/c", "property": "effective masses", "method": {"name": "r²SCAN+rVV10 without spin–orbit coupling or phonons, as the bare bands' conductivity masses, averaged over each edge's carriers at 300 K", "program": "The DFT code and BoltzTraP2 26.3.1", "known_error": "In our tests against HSE06 with spin–orbit coupling, r²SCAN's mean masses were 8% off for the electrons of 12 semiconductors and 13% off for the holes of nine, which were mostly too light."}, "notes": ["A carrier's mass is the harmonic mean over directions.", "The distance to the next band is the least at one k-point, among the states within 0.1 eV of the edge.", "Values are capped at 50 mₑ. A heavier mass is only rough, and the interpolation's noise can make it far too light.", "Coordinates of k are in the reciprocal axes of the conventional cell.", "The remaining notes are on the crystal's structure and ground state.", "The gap in r²SCAN+rVV10 is typically 20 to 30% too narrow, by our tests."], "values": {"electron_mass_mₑ": 1.2, "electron_masses_by_direction_mₑ": {"at 4° from the normal to the ab plane": 0.55, "at 4° from a": 2.0, "along b": 4.1}, "electron_density_of_states_mass_mₑ": 1.4, "effective_density_of_conduction_states_at_300_K_per_cm3": 4.3e+19, "conduction_bottom_at": "Γ", "distance_to_the_next_conduction_band_eV": 0.13, "hole_mass_mₑ": 1.9, "hole_masses_by_direction_mₑ": {"along c": 0.8, "along b": 3.0, "normal to the bc plane": "over 50"}, "hole_density_of_states_mass_mₑ": 4.1, "effective_density_of_valence_states_at_300_K_per_cm3": 2.1e+20, "valence_top_at": "near k = (0.22, 0, 0.44)", "distance_to_the_next_valence_band_eV": 0.0}, "structure": {"cell": {"a": 14.204, "b": 5.72, "c": 7.291, "beta": 100.33}, "sites": [["C", "4e", 0.1153, 0.1031, 0.365], ["C", "4e", 0.1172, 0.6143, 0.9515], ["C", "4e", 0.2005, 0.2163, 0.3517], ["C", "4e", 0.2042, 0.7208, 0.023], ["C", "4e", 0.2881, 0.1131, 0.4241], ["C", "4e", 0.2885, 0.6055, 1.0073], ["H", "4e", 0.0474, 0.1846, 0.3082], ["H", "4e", 0.0511, 0.7023, 0.9643], ["H", "4e", 0.2001, 0.1146, 0.7845], ["H", "4e", 0.2058, 0.6101, 0.5902], ["H", "4e", 0.3535, 0.2059, 0.4131], ["O", "4e", 0.4093, 0.5676, 0.3566], ["I", "4e", 0.4202, 0.7298, 0.6075]], "relaxed_in": "r²SCAN+rVV10", "starting_structure": "a measured one from the Crystallography Open Database"}, "ground_state": {"method": "r²SCAN+rVV10", "program": "dft", "energy_above_hull_meV_per_atom": 383, "magnetic_order": "none"}, "notes_on_the_results": {"notes": ["Holes, whose edge lies at a point near k = (0.22, 0, 0.44): 0.80 mₑ along c, 2.96 along b and over 130 normal to the bc plane, with a harmonic mean of 1.88. Their density-of-states mass, with all bands and valleys, is 4.11 mₑ. At the edge's own wavevector, the next band lies 0.04 eV lower. Among the states within 0.1 eV of the edge, that vertical distance falls to zero.", "The remaining notes are on the crystal's structure and ground state.", "Another structure of this formula, a measured one (COD 4508672) in space group P2_12_12_1, made of separate C₆H₅OI molecules, lies 172 meV per atom below the crystal."]}, "run_times": {"this_property": ["r²SCAN+rVV10 single point with band energies, 7 runs (52 atoms, 18 k-points): from 7 s (bands at 1 k-point) to 73 s (bands at 320 k-points) on 16 vCPUs (AMD EPYC), summing to 4.9 min.", "BoltzTraP2, band interpolation and Boltzmann transport (52 atoms, 6 bands, 623 irreducible k-points): 19 s on 4 vCPUs (AMD EPYC).", "Together these used 80 vCPU-minutes."]}}